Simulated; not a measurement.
{"series": "Ru(Me-amd)(CO)2* (Me-amd is N,N'-dimethylacetamidinate, C4H9N2), on the clean faces of conductors", "what_changes": "the face", "about": "These values are gathered from the members' own records, and the series may have further members that aren't given here. A pair of members is compared in the methods that have both. The methods disagree on it if two put it in opposite orders, each by more than any stated margin, and it's otherwise too close to tell if one is within that margin. Signs are counted likewise. A percentage is null where the mean size is within the margin. Agreement between methods doesn't show that they're right.", "quantities": [{"quantity": "the energy of Ru(solid) + 6 CH4(g) + 2 NH3(g) + 2 H2O(g) → Ru(Me-amd)(CO)2* + 12.5 H2(g), in eV", "methods_and_checks": ["Plane-wave PAW DFT. rev-vdW-DF2 made the structures and vibrations, from starts that learned potentials proposed, and r²SCAN+rVV10, optB88-vdW and RPBE are single points on those structures. optB88-vdW is close kin to rev-vdW-DF2, so their agreement shows little, and RPBE has no dispersion, so it binds large fragments too weakly. A star marks what is adsorbed. Each fragment is alone in its cell on a clean face, where a film that grows is crowded and rough. Energies are electronic, with no zero-point energy unless they say so. Against 9 binding energies of H, O and small molecules on Ru, Rh and Ir, derived from measurements, the mean absolute error was 0.33 eV (29% of the mean size) in rev-vdW-DF2, 0.49 (43%) in r²SCAN+rVV10, 0.33 (29%) in optB88-vdW and 0.29 (25%) in RPBE. In rev-vdW-DF2, all of them were too strong. RPBE's error is mostly that of NH₃ and two alkanes, which it binds too weakly or not at all. In rev-vdW-DF2, 7 differences between them of over 0.2 eV (0.61 on average) were 25% off, and 100% had the right sign. So rev-vdW-DF2 missed our pass mark (0.2 eV and 25%, with differences under 50% off and 85% right in sign). Trends between faces are barely tested. No measured case had a halogen, a precursor or a large ligand, or was on Mo or a compound. In all 26 whole reactions that were checked against tabulated enthalpies (of metal halides, carbonyls and RuO₄), all four methods put the way from the gaseous precursor to the film too far uphill, by a mean 1.6 to 1.9 eV a molecule (47% to 57% of the mean size). Their spread doesn't show this error, and how it's shared among the steps is unknown."], "members": [{"member": "CsCl-type RuSi(110)", "rev-vdW-DF2": 6.09, "r²SCAN+rVV10": 6.97, "optB88-vdW": 5.79, "RPBE": 8.98}, {"member": "Ru(0001)", "note": "It has a ligand that touches its Ru only by another atom than the usual C, which is 2.67 Å away.", "rev-vdW-DF2": 5.23, "r²SCAN+rVV10": 5.92, "optB88-vdW": 5.01, "RPBE": 8.79}, {"member": "Ru(10-11)", "rev-vdW-DF2": 4.54, "r²SCAN+rVV10": 5.17, "optB88-vdW": 4.36, "RPBE": 7.97}, {"member": "Ru(10-15)", "rev-vdW-DF2": 4.01, "r²SCAN+rVV10": 4.62, "optB88-vdW": 3.76, "RPBE": 7.26}, {"member": "RuAl(100)", "note": "In DFT 2 of its 5 starts didn't stay whole, and the lowest of those became Ru(CO)2* + Me-amd*, so this minimum may be a high and short-lived one, whose energy is no guide to how strongly the face binds it.", "rev-vdW-DF2": 5.22, "r²SCAN+rVV10": 6.21, "optB88-vdW": 4.85, "RPBE": 7.91}, {"member": "RuAl(110)", "rev-vdW-DF2": 5.39, "r²SCAN+rVV10": 6.18, "optB88-vdW": 5.15, "RPBE": 8.41}], "agreement": {"margin": 0.05, "all methods but RPBE": {"on_each_member's_sign": {"agree": 6, "disagree": 0}, "on_each_pair's_order": {"agree": 13, "disagree": 1, "too_close_to_tell": 1}}, "all methods": {"on_each_member's_sign": {"agree": 6, "disagree": 0}, "on_each_pair's_order": {"agree": 11, "disagree": 3, "too_close_to_tell": 1}}, "r²SCAN+rVV10 against rev-vdW-DF2": {"on_each_member's_sign": {"agree": 6, "disagree": 0}, "on_each_pair's_order": {"agree": 13, "disagree": 0, "too_close_to_tell": 2}, "mean_difference": 0.765, "mean_absolute_difference_as_percent_of_the_mean_size": 15.1, "mean_absolute_difference_in_changes_between_members_as_percent_of_their_mean_size": 21.2}, "optB88-vdW against rev-vdW-DF2": {"on_each_member's_sign": {"agree": 6, "disagree": 0}, "on_each_pair's_order": {"agree": 14, "disagree": 0, "too_close_to_tell": 1}, "mean_difference": -0.26, "mean_absolute_difference_as_percent_of_the_mean_size": 5.1, "mean_absolute_difference_in_changes_between_members_as_percent_of_their_mean_size": 9.3}, "RPBE against rev-vdW-DF2": {"on_each_member's_sign": {"agree": 6, "disagree": 0}, "on_each_pair's_order": {"agree": 12, "disagree": 2, "too_close_to_tell": 1}, "mean_difference": 3.14, "mean_absolute_difference_as_percent_of_the_mean_size": 61.8, "mean_absolute_difference_in_changes_between_members_as_percent_of_their_mean_size": 47.8}}}]}